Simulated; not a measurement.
{"formula": "Y2Ir3Si5", "space_group": "Ibam", "property": "surface energy and work function", "of": {"face": "(0 2 1)", "termination": "Y2Ir3Si5, with Y2Ir3Si5 at 2.04 Å beneath it as cut"}, "method": {"name": "r²SCAN on a slab", "program": "dft", "known_error": "In our r²SCAN tests, work functions were 0.2 eV too low on average and up to 0.7 (37 faces of 16 crystals), and five elements' mean surface energies within 21% of measurement; compounds' are untested."}, "notes": ["The surface stress is rough: in our test on one face of a metal, it went from 0.8 to 1.9 N/m with the mesh and the thickness.", "The cut breaks 17.3 Y–Si (2.94 to 3.25 Å), 12.3 Y–Ir (3.05 to 3.40 Å), 9.9 Ir–Si (2.40 to 2.59 Å), 2.5 Si–Si (2.53 Å) and 1.2 Ir–Ir (2.91 Å) bonds per nm², for the two new faces together.", "The slab is bare and stoichiometric. A learned potential (PET-OMat) chose its cut and starting positions, from which r²SCAN relaxed it. A reconstruction may have been missed, and no other thickness was tried.", "The values leave out spin–orbit coupling."], "values": {"surface_energy_J_per_m2": 1.75, "work_function_eV": 4.26, "tensile_surface_stress_averaged_over_directions_N_per_m": 2.6, "outer_atoms_move_out_from_slab_middle_A": {"Si": {"least": -0.02, "greatest": 0.23}, "Ir": {"least": -0.3, "greatest": 0.03}, "Y": -0.11}}, "structure": {"cell": {"a": 9.944, "b": 11.412, "c": 5.817}, "sites": [["Y", "8j", 0.2293, 0.3694, 0], ["Ir", "4a", 0, 0, 0.25], ["Ir", "8j", 0.1146, 0.6394, 0], ["Si", "4b", 0.5, 0, 0.25], ["Si", "8g", 0, 0.2268, 0.25], ["Si", "8j", 0.1547, 0.106, 0]], "relaxed_in": "r²SCAN", "starting_structure": "a calculated one from the Materials Project", "slab": {"atoms": 120, "thickness_A": 12.2, "surface_cell": {"a": 9.94, "b": 16.3, "gamma": 90.0}}}, "ground_state": {"method": "r²SCAN", "program": "dft", "energy_above_hull_meV_per_atom": 0, "magnetic_order": "none"}, "run_times": {"this_property": ["The learned potential PET-OMat, first guess at the structure, which DFT may not use (20 atoms): 7 s on 4 vCPUs (AMD EPYC).", "The learned potential PET-OMat, screening and relaxations of candidate slabs, 4 runs: from 13 s (at most 112 atoms) to 4.4 min (at most 112 atoms, 12 faces) on 16 vCPUs (AMD EPYC), summing to 9.1 min.", "r²SCAN relaxation in a fixed cell, 4 runs (cell with vacuum): from 40 s (40 atoms, 28 k-points, 5 steps) to 4.6 min (120 atoms, 12 k-points, 8 steps) on 16 vCPUs (AMD EPYC), summing to 9.9 min.", "r²SCAN single point, 8 runs: from 31 s (20 atoms, 720 k-points) to 2.8 min (80 atoms, 40 k-points, cell with vacuum) on 16 vCPUs (AMD EPYC), summing to 13 min.", "Together these used 8.6 vCPU-hours.", "These runs were for 4 cuts of its faces together."]}}